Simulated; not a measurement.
{"title": "The resistivity that dilute Cl adds to WSi2", "method": "Plane-wave PAW DFT in our DFT code, at 570 eV with a Fermi–Dirac smearing of 0.1 eV. In a small cell of 81 sites, r²SCAN relaxed each defect from one or more shaken starts with no symmetry, and the lowest end was searched for lower electronic and magnetic states in each functional but LAK, which is run without spin, and only where r²SCAN finds no moment. A moment that gains under 0.01 eV is dropped. That form, and up to two within 0.2 eV of it, were then relaxed with their symmetry held in a large cell of 225 sites at the crystal's own lattice, which chose between them. The resistivity is that of a lone defect in the infinite metal, to all orders in the large cell's self-consistent potential (on 3×3×3 k-points), and is averaged over its equivalent sites and orientations. One at.% is one defect for each 100 of the crystal's atoms. PBEsol, RPBE and LAK take the same structure, scaled to their own volume of the crystal. It's the cold, dilute limit, with no phonons, clusters or Kondo effect, and with no spin–orbit coupling unless that is named.", "our tests": "In our r²SCAN tests on about ten symmetric defects in six good metals, a denser mesh or a smearing of 0.04 eV changed the resistivity by at most 2%, and a cell of half the size by at most 4% (or 5% for one very weak scatterer). On 28 impurities' places, about twice as many fresh starts of the same kinds found nothing lower by more than about 0.01 eV, but other kinds of start often did. The functionals' spread is no bound on the error. Every guest between the sites also had a separate search, which began with it in a host atom's place. That found a lower form for about one in twelve, all in compounds, and their records give that form or tell of it. About half of all the guests between the sites also had a wider search in VASP, which led to a form lower than ours for about 4% of them, so some of the rest probably have one too. Where H, B, C, N, O, F, P, S, Cl or Ar stands for a host atom, it was also searched from farther off that site. That found a lower form or pair at about one site in five, as their records say. Other guests had that search only in a few roomy hosts. About 600 of the searched sites also had a wider search in VASP, which led to a still lower form or pair at about 4% of them, so some of the rest probably have one too.", "lab check": "This method passed its lab check on elemental metals. The main method differed from the measured residual resistivities of 67 solutes and vacancies, in 12 elemental metals, by 30% on average, where our limit for passing is 35%. The 6 vacancies were off by a factor of 1.6 on average (5 too high), and the 12 solutes in cobalt by a factor of 1.6 on average (11 too low). The worst was a magnetic solute, too low by a factor of 4.9 in r²SCAN, but within a quarter in three other functionals. The main method differed from 6 less certain values, among them Ru's only two, by a factor of 2.3 on average. We found no measurement for Rh, Ir or a compound.", "host": {"formula": "WSi2", "structure": "C11b", "space group": "I4/mmm (139)", "a, b and c in r²SCAN, Å": [3.212, 3.212, 7.804]}, "defects": [{"defect": "Cl between the sites", "the added resistivity in the dilute limit, in µΩ·cm per at.%, as a mean over directions": {"r²SCAN": 50.9, "PBEsol": 48.1, "RPBE": 48.3, "LAK": 51.0}, "the methods' range, as % of their mean": 6, "that resistivity along each axis, in r²SCAN": {"a": 42.7, "c": 67.1}, "that resistivity from the small cell, in r²SCAN": {"relaxed": 48.8, "relaxed, with spin–orbit coupling": 51.0}, "the relaxed defect, in r²SCAN": {"nearest atoms' distances from it, Å (and those of their sites in the perfect crystal)": ["2 Si at 2.19 (1.66)", "2 W at 2.19 (1.82)", "2 Si at 2.58 (2.38)", "2 Si at 2.70 (2.68)"], "largest move of a host atom, Å": 0.53, "swelling of the crystal at a fixed number of sites, Å³, from the stress": 25.7, "Bader charge, e": -1.23, "host atoms' median Bader charges, e": {"W": 0.09, "Si": -0.05}}, "search": {"starts": 4, "of which ended in this form": 3, "next lowest ends, in r²SCAN": [{"eV higher, in the small cell": 0.23, "nearest atoms": {"Si": 2, "W": 2}, "shortest distance, Å": 2.1}]}, "doubts": ["Some of these results are doubtful; see the notes after them."], "notes_on_the_results": {"doubts": ["Defects add very much in this crystal, as they do in semimetals. The value is only the slope at vanishing concentration, with the pure, cold crystal's Fermi level. A whole at.% would shift and blur the bands, and may add far less, as it may at room temperature.", "Its r²SCAN energy of formation is about 0.3 eV lower than in the small cell, and so may not have converged.", "In r²SCAN and LAK the program warns that the defect's disturbance fills the supercell."]}}, {"defect": "Cl bound to a vacancy on the W site", "the added resistivity in the dilute limit, in µΩ·cm per at.%, as a mean over directions": {"r²SCAN": 93.9, "PBEsol": 94.4, "RPBE": 93.4, "LAK": 91.9}, "the methods' range, as % of their mean": 3, "that resistivity along each axis, in r²SCAN": {"a": 122.0, "c": 38.5}, "that resistivity from the small cell, in r²SCAN": {"relaxed": 82.3, "with the host's atoms left on their sites": 70.0, "relaxed, with spin–orbit coupling": 93.6}, "the relaxed defect, in r²SCAN": {"nearest atoms' distances from it, Å (and those of their sites in the perfect crystal)": ["1 Si at 2.07 (1.72)", "4 Si at 2.45 (2.31)"], "largest move of a host atom, Å": 0.35, "distance from the site's middle, Å": 0.89, "swelling of the crystal at a fixed number of sites, Å³, from the stress": 9.3, "Bader charge, e": -1.06, "host atoms' median Bader charges, e": {"W": 0.1, "Si": -0.05}}, "search": {"starts": 2, "of which ended in this form": 1, "next lowest ends, in r²SCAN": [{"eV higher, in the small cell": 1.01, "nearest atoms": {"Si": 5, "W": 1}, "shortest distance, Å": 2.23}]}, "doubts": ["Some of these results are doubtful; see the notes after them."], "notes_on_the_results": {"doubts": ["Defects add very much in this crystal, as they do in semimetals. The value is only the slope at vanishing concentration, with the pure, cold crystal's Fermi level. A whole at.% would shift and blur the bands, and may add far less, as it may at room temperature."]}}, {"defect": "Cl on the Si site", "the added resistivity in the dilute limit, in µΩ·cm per at.%, as a mean over directions": {"r²SCAN": 204.0, "PBEsol": 174.0, "RPBE": 199.0, "LAK": 237.0}, "the methods' range, as % of their mean": 31, "that resistivity along each axis, in r²SCAN": {"a": 129.0, "c": 355.0}, "that resistivity from the small cell, in r²SCAN": {"relaxed": 184.0, "with the host's atoms left on their sites": 121.0, "relaxed, with spin–orbit coupling": 188.0}, "the relaxed defect, in r²SCAN": {"nearest atoms' distances from it, Å (and those of their sites in the perfect crystal)": ["1 W at 2.40 (2.37)", "4 Si at 2.63 (2.52)", "4 W at 2.80 (2.74)", "1 Si at 2.83 (2.82)"], "largest move of a host atom, Å": 0.11, "distance from the site's middle, Å": 0.24, "swelling of the crystal at a fixed number of sites, Å³, from the stress": 5.9, "Bader charge, e": -0.72, "host atoms' median Bader charges, e": {"W": 0.1, "Si": -0.05}}, "search": {"starts": 2, "of which ended in this form": 2}, "doubts": ["Some of these results are doubtful; see the notes after them."], "notes_on_the_results": {"doubts": ["Defects add very much in this crystal, as they do in semimetals. The value is only the slope at vanishing concentration, with the pure, cold crystal's Fermi level. A whole at.% would shift and blur the bands, and may add far less, as it may at room temperature."]}}], "where it sits": {"about": "Each place's energy over the lowest one's, in eV, with any host atom that it replaces returned to the crystal. Vibrations are left out, and this doesn't say how much dissolves. The energies depend on the host's chemical potentials, and are given at the two outer bounds, where one of its own point defects costs nothing. A compound that forms a second phase first can stop an eV or more short of either. A functional is left out if those defects lack it, or if in it they would form by themselves. A place that is lowest at both bounds is lowest at any composition, and otherwise these don't settle it.", "at the bound that is rich in W": {"between the sites": {"r²SCAN": 6.35, "PBEsol": 6.09, "RPBE": 5.88}, "bound to a vacancy on the W site": {"r²SCAN": 5.79, "PBEsol": 5.66, "RPBE": 5.3}, "on the Si site": {"r²SCAN": 0.0, "PBEsol": 0.0, "RPBE": 0.0}}, "at the bound that is rich in Si": {"between the sites": {"r²SCAN": 6.07, "PBEsol": 5.69, "RPBE": 5.43}, "bound to a vacancy on the W site": {"r²SCAN": 0.0, "PBEsol": 0.0, "RPBE": 0.0}, "on the Si site": {"r²SCAN": 2.47, "PBEsol": 2.23, "RPBE": 1.98}}, "halfway between those": {"between the sites": {"r²SCAN": 4.97, "PBEsol": 4.77, "RPBE": 4.66}, "bound to a vacancy on the W site": {"r²SCAN": 1.66, "PBEsol": 1.72, "RPBE": 1.66}, "on the Si site": {"r²SCAN": 0.0, "PBEsol": 0.0, "RPBE": 0.0}}}, "series": ["The resistivity of Cl between the sites in conductors for wiring (those whose own defects typically add over 60 µΩ·cm per at.%)", "The resistivity of foreign atoms between the sites of WSi2", "The resistivity of Cl in place of an atom in conductors for wiring (those whose own defects typically add over 60 µΩ·cm per at.%)", "The resistivity of foreign atoms on the W site of WSi2", "The resistivity of foreign atoms on the Si site of WSi2"], "structures, in r²SCAN": {"crystal": {"primitive vectors, Å": [[0.0, -3.2116, 0.0], [-3.2116, 0.0, 0.0], [1.6058, -1.6058, -3.902]], "atoms, Å": ["W 0 0 0", "Si -1.6058 -1.6058 -1.289", "Si 0 -3.2116 -2.6131"], "supercell, in primitive vectors": [[0, 5, 0], [-5, 0, 0], [-4, -1, 3]]}, "Cl between the sites": {"place in the crystal, Å": [0.0, -1.606, -0.86], "nearest atoms, from there": ["Cl 0 0 0", "W 0 -1.933 1.025", "W 0 1.933 1.025", "Si -2.095 0 -0.645", "Si 2.095 0 -0.645", "Si 0 1.769 -1.872", "Si 0 -1.769 -1.872", "Si 1.575 0 2.198", "Si -1.575 0 2.198", "W 1.616 0 -3.052", "W -1.616 0 -3.052", "Si -1.621 -3.257 -0.438", "Si 1.621 -3.257 -0.438", "Si -1.621 3.257 -0.438", "Si 1.621 3.257 -0.438", "W -3.196 -1.625 0.856", "W 3.196 -1.625 0.856", "W -3.196 1.625 0.856", "W 3.196 1.625 0.856", "Si 0 1.64 3.512", "Si 0 -1.64 3.512", "Si -3.25 1.724 -1.809", "Si 3.25 1.724 -1.809", "Si -3.25 -1.724 -1.809", "Si 3.25 -1.724 -1.809"]}, "Cl bound to a vacancy on the W site": {"place in the crystal, Å": [0.0, 0.0, 0.0], "nearest atoms, from there": ["Cl 0 0 0.891", "Si -1.578 1.578 -1.248", "Si 1.578 1.578 -1.248", "Si -1.578 -1.578 -1.248", "Si 1.578 -1.578 -1.248", "Si 0 0 -2.567", "Si 1.716 1.716 1.256", "Si -1.716 1.716 1.256", "Si 1.716 -1.716 1.256", "Si -1.716 -1.716 1.256", "Si 0 0 2.96", "W 0 -3.254 -0.01", "W 0 3.254 -0.01", "W -3.254 0 -0.01", "W 3.254 0 -0.01", "Si 0 3.2 2.588", "Si 3.2 0 2.588", "Si -3.2 0 2.588", "Si 0 -3.2 2.588", "Si 0 3.221 -2.608", "Si -3.221 0 -2.608", "Si 3.221 0 -2.608", "Si 0 -3.221 -2.608", "W 1.604 1.604 -3.888", "W -1.604 1.604 -3.888", "W 1.604 -1.604 -3.888", "W -1.604 -1.604 -3.888"]}, "Cl on the Si site": {"place in the crystal, Å": [-1.606, -1.606, -1.289], "nearest atoms, from there": ["Cl 0 0 -0.238", "Si 0 0 2.593", "W 0 0 -2.639", "W 1.646 -1.646 1.316", "W -1.646 -1.646 1.316", "W 1.646 1.646 1.316", "W -1.646 1.646 1.316", "Si 1.684 1.684 -1.347", "Si -1.684 1.684 -1.347", "Si 1.684 -1.684 -1.347", "Si -1.684 -1.684 -1.347", "Si 0 -3.192 0.011", "Si 0 3.192 0.011", "Si -3.192 0 0.011", "Si 3.192 0 0.011", "Si 0 3.213 2.589", "Si -3.213 0 2.589", "Si 3.213 0 2.589", "Si 0 -3.213 2.589", "W 0 3.208 -2.611", "W 3.208 0 -2.611", "W -3.208 0 -2.611", "W 0 -3.208 -2.611"]}}, "run_times": ["r²SCAN relaxation of the perfect crystal in our DFT code (3 atoms): 11 s on 8 vCPUs (AMD EPYC).", "r²SCAN relaxations from several starts, without symmetry, in our DFT code, 3 runs (81 to 82 atoms): 751 to 3,205 s each on 16 vCPUs (AMD EPYC 9755, Intel Xeon 6975P-C).", "r²SCAN search for lower electronic states in our DFT code, 3 runs (81 to 82 atoms): 436 to 680 s each on 16 vCPUs (AMD EPYC, Intel Xeon 6975P-C, Intel Xeon Platinum 8488C).", "PBEsol stresses of the perfect crystal, for its volume, in our DFT code (3 atoms): 13 s on 8 vCPUs (AMD EPYC).", "PBEsol search for lower electronic states in our DFT code, 3 runs (81 to 82 atoms): 218 to 687 s each on 16 vCPUs (AMD EPYC 9755, Intel Xeon).", "RPBE stresses of the perfect crystal, for its volume, in our DFT code (3 atoms): 18 s on 8 vCPUs (AMD EPYC).", "RPBE search for lower electronic states in our DFT code, 3 runs (81 to 82 atoms): 108 to 314 s each on 16 vCPUs (AMD EPYC 9755, AMD EPYC 9R45).", "r²SCAN relaxation in our DFT code, 3 runs (225 to 226 atoms): 223 to 598 s each on 16 vCPUs (AMD EPYC, AMD EPYC 9755).", "r²SCAN residual resistivity in our DFT code, 8 runs (81 to 226 atoms): 68 to 1,212 s each on 16 vCPUs (AMD EPYC, AMD EPYC 9755, Intel Xeon, Intel Xeon 6975P-C).", "PBEsol residual resistivity in our DFT code, 3 runs (225 to 226 atoms): 203 to 302 s each on 16 vCPUs (AMD EPYC, AMD EPYC 9R45, Intel Xeon).", "RPBE residual resistivity in our DFT code, 3 runs (225 to 226 atoms): 204 to 671 s each on 16 vCPUs (AMD EPYC, AMD EPYC 9755).", "LAK stresses of the perfect crystal, for its volume, in our DFT code (3 atoms): 16 s on 8 vCPUs (AMD EPYC).", "LAK residual resistivity in our DFT code, 3 runs (225 to 226 atoms): 247 to 812 s each on 16 vCPUs (AMD EPYC, Intel Xeon, Intel Xeon Platinum 8375C).", "r²SCAN+SOC residual resistivity in our DFT code, 3 runs (81 to 82 atoms): 493 to 1,148 s each on 16 vCPUs (AMD EPYC, Intel Xeon 6975P-C, Intel Xeon Platinum 8488C).", "r²SCAN single point on the perfect supercell in our DFT code, 2 runs (81 to 225 atoms): 11 to 46 s each on 16 vCPUs (AMD EPYC).", "PBEsol single point on the perfect supercell in our DFT code (225 atoms): 43 s on 16 vCPUs (AMD EPYC).", "RPBE single point on the perfect supercell in our DFT code (225 atoms): 42 s on 16 vCPUs (AMD EPYC).", "r²SCAN stresses of the perfect crystal, for its volume, in our DFT code (3 atoms): 19 s on 8 vCPUs (AMD EPYC)."]}